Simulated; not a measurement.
{"formula": "CaPt2Au10", "space_group": "Fmmm", "property": "orbital make-up of the electronic states", "method": {"name": "r²SCAN, with Löwdin's projections of the states", "program": "our DFT code", "known_error": "In our tests on 61 crystals, our DFT code and VASP agreed within 0.05 eV on a centre and 1 point on a share nine times in ten, but another choice of orbitals often changes a share by 10 to 60% of itself, and typically moves a centre by 0.1 eV, or by 0.3 for an early metal's d and 0.7 for a metal's p."}, "notes": ["Our DFT code projects the states on free atoms' orbitals, made orthogonal by Löwdin's method, and our own script averages over energy, so counts and shares are approximate.", "A shell's centre is the mean energy of the middle 80% of its filled states, over all its element's atoms, and its marks are the means around their 10% and 90% points. Its count includes its share of the bonds, so a formally empty shell has one too.", "Energies are from the Fermi level, and states are counted down to −12 eV. A shell may have gaps between its marks, so its centre is a mean and needn't be a level. Weight in a distant band can pull a mark far out, and the centre too.", "Densities of states are of both spins, and are converged to about 5%, except beside narrow peaks and in dips. Those at the Fermi level are averaged over about 0.1 eV, so beside a steep edge they take in its tail.", "The empty d shell of Ca is projected on for the shares, and not for the counts.", "The d shell of Ca is wide enough to take in part of the neighbours' states, so its weight at the Fermi level can be too high.", "These states are calculated without spin–orbit coupling, which would split Au 5d and Pt 5d."], "caution": "Some of these results are doubtful; see the notes after them.", "structure": {"cell": {"a": 5.738, "b": 13.019, "c": 13.085}, "sites": [["Ca", "4a", 0, 0, 0], ["Pt", "8d", 0.25, 0, 0.25], ["Au", "8e", 0.25, 0.25, 0], ["Au", "16m", 0, 0.1086, 0.3901], ["Au", "16m", 0, 0.1667, 0.1708]], "relaxed_in": "r²SCAN", "starting_structure": "a calculated one from the Alexandria database"}, "values": {"filled_shells": {"Pt 5d": {"electrons_per_atom": 9.2, "centre_eV": -2.79, "lower_mark_eV": -5.6, "upper_mark_eV": -0.8}, "Au 5d": {"electrons_per_atom": 9.8, "centre_eV": -4.18, "lower_mark_eV": -6.1, "upper_mark_eV": -2.2}}, "states_at_the_fermi_level_per_eV_per_atom": 0.26, "mean_states_per_eV_per_atom_in_ranges_from_the_fermi_level": {"−1.5 to 0 eV": 0.55, "−0.3 to 0 eV": 0.29, "0 to 0.3 eV": 0.27, "0 to 1.5 eV": 0.28}, "shares_at_the_fermi_level_percent": {"Au 5d": 23, "Pt 5d": 21, "Ca 3d": 3, "the rest": 52}, "states_at_the_fermi_level_per_eV_per_atom_of_its_element": {"Ca 3d": 0.11, "Pt 5d": 0.36, "Au 5d": 0.079}}, "ground_state": {"method": "r²SCAN", "program": "our DFT code", "energy_above_hull_meV_per_atom": 38, "magnetic_order": "none"}, "notes_on_the_results": {"notes": ["Within 1.5 eV of the Fermi level the density of states, per eV and atom and averaged over about 0.1 eV, is highest (1.06) at the lower end of that range. Within 1.5 eV of the Fermi level it is lowest (0.26) at +0.70 eV.", "The rest of the states lies in shells that aren't named, such as most elements' outer s, or in no orbital, as between the atoms. At the Fermi level it is so large that the named shells are a poor description. Most metals' empty p shells aren't projected on, so their neighbours' counts and shares take in part of that weight."]}, "run_times": {"this_property": ["Our DFT code, r²SCAN single point with density of states, 2 runs (13 atoms, 7×7×7 k-mesh, 14×14×14 k-mesh for the density of states): 51 s to 2.1 min each on 16 vCPUs.", "Of these, the runs added for the analysis of the shells (methods run: r²SCAN) used 33 vCPU-minutes.", "Of these, the runs added for the analysis of the Fermi level (methods run: r²SCAN) used 14 vCPU-minutes.", "A calculation may also rest on runs that weren't added for it."]}}